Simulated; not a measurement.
{"formula": "Cs2O", "space_group": "R-3m", "property": "dielectric response", "method": {"name": "r²SCAN perturbation theory for the field, and r²SCAN+rVV10 finite displacements for the vibrations, at 0 K", "program": "dft", "known_error": "In our tests against measurements, in r²SCAN, electronic permittivities of main-group and closed-shell compounds were typically 4% too high (65 crystals), and static ones under 20 were 4% off (85, mostly measured at room temperature)."}, "notes": ["The indices and the reflectance, at normal incidence, hold well below the gap and above the vibrations, and the polarisability is by Clausius and Mossotti's relation. A single permittivity is a mean over directions, and the single index and the reflectance follow from the mean electronic permittivity. The principal indices are listed lowest first, and the birefringence is their spread.", "Tensors have x along a and y in the plane of a and b, and a Born tensor is that of the atom at its site's listed position, with a row for each direction of the field.", "The listed frequencies are harmonic, at Γ and transverse, with each degenerate set given once. Stability away from Γ wasn't calculated.", "The remaining notes are on the crystal's structure and ground state.", "The gap in r²SCAN+rVV10 is typically 20 to 30% too narrow, by our tests."], "values": {"static_permittivity": 10.8, "electronic_permittivity": 4.1, "ionic_permittivity": 6.73, "refractive_index": 2.03, "principal_refractive_indices": [1.97, 2.053, 2.053], "birefringence": 0.083, "reflectance_below_the_gap": 0.115, "electronic_polarisability_Å3_per_formula_unit": 11.6, "static_permittivity_tensor": [[13.5, 0, 0], [0, 13.5, 0], [0, 0, 5.52]], "electronic_permittivity_tensor": [[4.22, 0, 0], [0, 4.22, 0], [0, 0, 3.88]], "born_charges_e": [{"site": "Cs", "mean": 1.27, "tensor": [[1.42, 0, 0], [0, 1.42, 0], [0, 0, 0.99]]}, {"site": "O", "mean": -2.55, "tensor": [[-2.83, 0, 0], [0, -2.83, 0], [0, 0, -1.98]]}], "infrared_active_frequencies_cm-1": [172, 285], "permittivity_that_each_adds": [6.18, 0.55], "other_optical_frequencies_cm-1": [55, 109], "highest_polar_longitudinal_frequency_cm-1": 340}, "structure": {"cell": {"a": 4.132, "c": 19.421}, "sites": [["Cs", "6c", 0, 0, 0.2553], ["O", "3a", 0, 0, 0]], "relaxed_in": "r²SCAN+rVV10", "starting_structure": "a measured one from the Crystallography Open Database"}, "ground_state": {"method": "r²SCAN+rVV10", "program": "dft", "energy_above_hull_meV_per_atom": 0, "magnetic_order": "none"}, "notes_on_the_results": {"notes": ["Of the 6.73 that the ions add to the mean permittivity, 6.18 comes from the vibration at 172 cm⁻¹ (kinetic energy 94% O) and 0.55 from that at 285 cm⁻¹ (94% O). The polar vibrations' mean frequency, weighted by what each adds and taken over inverse squares, is 176 cm⁻¹.", "The lowest optical vibration's kinetic energy is 100% Cs, and the highest one's 94% O.", "The structure's symmetry forbids piezoelectricity."]}, "run_times": {"this_property": ["r²SCAN+rVV10 finite-difference Γ-point phonons with their ground state (3 atoms, 196 k-points): 18 s on 4 vCPUs (AMD EPYC).", "r²SCAN DFPT permittivity and Born charges with their ground state (3 atoms, 196 k-points, further k-points of its own for the field's response): 18 s on 4 vCPUs (AMD EPYC).", "Together these used 2.4 vCPU-minutes."]}}